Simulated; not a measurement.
{"material": "amorphous SiO₂/largely crystalline HfO₂ with an oxide layer of 50% Bi and 50% Zr", "family": "dipole layers between amorphous silica and largely crystalline hafnia", "design": {"dopant": "Bi", "codopant": "Zr", "share": 50}, "added_cations_1e14_per_cm2": {"Bi": 3.63, "Zr": 3.63}, "method": "Learned potentials made this structure. NEP89 quenched the two films, and PET-MAD relaxed them, and then, with every mass set to 25 u, melted the middle of the stack at 5000 K, held it at 3200 K for 4.5 ps, cooled it to 1400 K in 9 ps and then to 100 K, and relaxed it. r²SCAN at 500 eV (PAW, Γ point, dipole correction) then relaxed it for up to 12 steps, towards 0.12 eV/Å. Atoms tagged 0 stayed where the potentials put them, and those tagged 2 moved as one body. The undoped stacks' and crystalline oxides' values were calculated beforehand in the DFT code, with the same PAW files. A threshold shift is the vacuum step of a blank, which is the same stack with a layer of HfO₂, less this stack's.", "check_against_measurements": "This method missed its check: for six elements, differences between mean shifts were 0.32 V off, where 0.25 was allowed and predicting no change gives 0.44. That supports a large change's direction, and not its size. The other quantities are unchecked. No measured shift was compared for Bi. No measured shift was compared for Zr.", "limits": "There is no silicon channel, gate metal or fixed charge, and the layer was put at the interface by hand. The potentials have no explicit long-range electrostatics. PET-MAD's energies favour large dipoles more than r²SCAN's do, so it probably exaggerates differences between layers. The slab's free faces can set its gap. The melt's height is fixed by an assumed volume for each oxide, which the added thickness mostly repeats.", "note": "This is one small glass. Its step scatters from glass to glass by 0.6 to 1.2 V, depending on the layer, so only the mean of many is a prediction. A state's shares are as the DFT code divides it among the atoms, and another division would give other shares.", "zero_of_the_shifts": "The blank only adds HfO₂ to HfO₂, which should shift nothing, yet its vacuum step lies 0.26 ± 0.05 V from that of the stack with no layer, for an unknown cause. So the zero of these shifts is unsure by about that much, and those from the blank were mostly more negative than the measured ones.", "threshold_shift_of_all_cells_V": {"mean": -0.333, "standard_error": 0.068, "cells": 127, "mean_from_the_stack_with_no_layer": -0.069}, "r2SCAN": {"vacuum_step_hafnia_less_silica_eV": -0.273, "slab_gap_eV": 3.315, "highest_filled_state_shares": {"O": 0.89, "Si": 0.0, "Hf": 0.05, "Zr": 0.0, "Bi": 0.06}, "lowest_empty_state_shares": {"O": 0.42, "Si": 0.0, "Hf": 0.06, "Zr": 0.04, "Bi": 0.47}, "threshold_shift_V": -1.582, "largest_force_left_eV_per_angstrom": 0.118, "dopants": {"Bi": {"effective_coordination_number": 4.14, "oxygen_bond_angstrom": 2.245, "share_of_its_oxygens_on_Si": 0.06, "share_of_its_oxygens_on_Hf": 0.89}, "Zr": {"effective_coordination_number": 4.94, "oxygen_bond_angstrom": 2.064, "share_of_its_oxygens_on_Si": 0.32, "share_of_its_oxygens_on_Hf": 0.63}}, "Si_O_Si_bridges": 44, "oxygens_on_one_Si": 8, "O_O_bonds": 0}, "structure_from_the_learned_potentials": {"cell_angstrom": [10.5, 10.5, 29.0], "elements": "O O O O O O O O O O Si O O Si O Si O Si Si Si O O Si O Si Si O O O O O O O O O Si Si Si Si O O O O Si Si Si Si O O O O O O Si O Si Si Si O Si Si O O O Si O O O O O O O Hf O O Hf O O O Hf Hf O Hf O Hf Hf Hf Hf O Hf O O Hf O O O Hf Hf Hf O O O O O O O O O O O O Hf Hf O Hf Hf O O O Hf O O Hf O O O O O Hf O O O O O O Hf O O Hf O O O O Hf O O Zr O O Bi Bi O O O O O Zr Zr O O Zr O Bi Bi O O", "tags": "0000001010011001100101110011100000010111111100110101001010111010101111111112112222111122112121221122222111122212112212111111212121221221221122221111111111111111111111", "positions_angstrom": [[5.554, 1.892, 6.019], [6.562, 4.452, 5.511], [10.26, 9.547, 7.457], [0.335, 1.472, 8.576], [4.855, 10.169, 7.384], [3.696, 0.195, 5.043], [10.001, 3.971, 11.253], [0.95, 10.071, 5.13], [0.672, 9.472, 12.903], [6.982, 8.707, 7.485], [5.445, 3.518, 6.314], [4.307, 7.111, 13.382], [4.921, 1.245, 11.462], [2.313, 3.588, 5.947], [0.058, 5.784, 7.722], [3.648, 7.108, 9.513], [1.79, 5.224, 11.954], [0.138, 5.9, 6.108], [1.889, 1.726, 8.179], [4.783, 8.012, 12.137], [4.656, 7.613, 8.289], [2.135, 7.088, 8.895], [0.043, 9.373, 14.436], [7.843, 3.752, 9.606], [2.177, 0.62, 5.503], [10.296, 10.442, 8.785], [8.052, 5.552, 11.508], [1.232, 9.509, 15.52], [7.788, 2.926, 12.181], [8.821, 9.131, 5.426], [3.919, 3.954, 5.856], [5.776, 3.847, 7.904], [0.394, 7.495, 5.758], [2.238, 0.575, 7.112], [6.264, 9.827, 5.243], [5.96, 0.323, 12.327], [7.304, 8.705, 5.871], [3.397, 1.644, 10.971], [0.925, 5.986, 9.075], [3.007, 4.028, 14.88], [8.705, 10.43, 9.26], [6.407, 5.944, 9.661], [3.824, 8.091, 10.816], [2.714, 4.616, 10.731], [7.601, 5.665, 5.954], [6.919, 4.729, 8.708], [7.642, 9.615, 10.158], [5.104, 9.5, 12.696], [7.612, 5.646, 7.576], [3.868, 5.63, 10.195], [9.173, 5.46, 5.507], [10.226, 1.235, 12.212], [2.057, 3.175, 7.495], [10.387, 9.056, 5.914], [0.556, 10.002, 10.203], [5.102, 0.3, 5.9], [7.247, 6.745, 10.789], [5.566, 8.991, 8.25], [1.645, 4.578, 9.509], [0.805, 0.109, 11.735], [8.378, 3.981, 11.137], [7.103, 7.134, 5.417], [6.223, 7.379, 11.823], [1.957, 2.213, 5.081], [0.144, 5.401, 11.721], [1.336, 4.87, 5.597], [6.071, 9.552, 9.666], [8.12, 8.05, 10.314], [3.324, 3.242, 11.261], [0.04, 6.384, 10.392], [2.973, 1.532, 9.391], [7.375, 10.451, 11.547], [3.159, 9.531, 16.041], [8.295, 10.143, 19.946], [3.396, 7.331, 15.789], [1.314, 7.236, 22.424], [0.181, 5.084, 18.577], [1.116, 2.443, 16.593], [8.314, 5.871, 23.9], [10.064, 4.571, 23.529], [4.816, 1.987, 22.427], [4.816, 5.868, 23.896], [6.571, 3.739, 20.092], [4.509, 7.533, 20.267], [9.903, 3.849, 19.987], [5.463, 7.076, 15.088], [6.562, 9.82, 23.526], [6.567, 4.575, 23.527], [8.348, 2.462, 20.392], [8.295, 1.065, 18.661], [6.563, 8.348, 22.134], [1.476, 10.22, 19.751], [1.313, 1.986, 22.429], [8.489, 5.338, 16.684], [1.313, 8.676, 23.95], [8.312, 0.618, 23.904], [8.294, 6.694, 18.56], [9.988, 9.133, 19.838], [10.062, 9.822, 23.527], [3.065, 3.097, 22.143], [10.064, 3.098, 22.141], [8.311, 8.677, 23.946], [4.818, 3.428, 23.954], [6.9, 5.554, 14.43], [10.096, 0.238, 18.246], [3.036, 2.727, 18.376], [6.594, 7.42, 17.999], [4.811, 0.618, 23.899], [10.064, 8.347, 22.137], [3.064, 8.349, 22.137], [9.701, 8.046, 18.13], [8.314, 7.236, 22.422], [1.256, 1.351, 18.492], [5.286, 5.644, 16.519], [4.813, 7.236, 22.423], [3.065, 4.571, 23.529], [1.313, 7.65, 20.149], [1.315, 5.867, 23.898], [3.297, 8.47, 18.109], [4.722, 1.591, 18.482], [1.042, 2.549, 20.179], [4.817, 2.574, 20.336], [3.07, 2.291, 15.86], [7.37, 0.276, 17.035], [8.315, 3.428, 23.954], [8.61, 7.494, 20.338], [10.061, 5.819, 21.942], [8.141, 4.907, 19.578], [8.314, 1.985, 22.429], [4.632, 10.43, 19.502], [1.314, 3.425, 23.957], [3.057, 0.57, 21.943], [4.941, 2.334, 16.518], [3.064, 5.82, 21.943], [10.06, 0.569, 21.944], [3.216, 9.194, 20.034], [4.814, 8.676, 23.95], [6.561, 0.57, 21.943], [10.16, 3.827, 16.587], [6.631, 2.471, 18.514], [1.311, 0.617, 23.901], [6.566, 5.82, 21.94], [6.567, 3.098, 22.14], [3.063, 9.823, 23.528], [9.208, 10.399, 14.542], [0.42, 5.482, 15.754], [4.702, 6.853, 18.369], [9.167, 3.005, 14.975], [5.22, 5.014, 19.356], [3.142, 4.29, 19.862], [6.55, 4.045, 16.041], [5.223, 9.137, 15.64], [2.973, 5.678, 18.239], [2.939, 0.545, 17.416], [10.065, 5.815, 13.147], [9.966, 7.911, 14.713], [8.874, 6.3, 14.769], [7.09, 9.905, 15.369], [9.607, 2.759, 18.261], [7.404, 7.927, 15.06], [8.785, 1.727, 13.462], [6.69, 0.824, 13.755], [2.188, 5.906, 14.491], [1.288, 6.963, 17.974], [2.303, 0.762, 11.768], [3.305, 0.653, 14.842]]}, "structure_after_r2SCAN": {"cell_angstrom": [10.5, 10.5, 29.0], "elements": "O O O O O O O O O O Si O O Si O Si O Si Si Si O O Si O Si Si O O O O O O O O O Si Si Si Si O O O O Si Si Si Si O O O O O O Si O Si Si Si O Si Si O O O Si O O O O O O O Hf O O Hf O O O Hf Hf O Hf O Hf Hf Hf Hf O Hf O O Hf O O O Hf Hf Hf O O O O O O O O O O O O Hf Hf O Hf Hf O O O Hf O O Hf O O O O O Hf O O O O O O Hf O O Hf O O O O Hf O O Zr O O Bi Bi O O O O O Zr Zr O O Zr O Bi Bi O O", "tags": "0000001010011001100101110011100000010111111100110101001010111010101111111112112222111122112121221122222111122212112212111111212121221221221122221111111111111111111111", "positions_angstrom": [[5.554, 1.892, 6.019], [6.562, 4.452, 5.511], [10.26, 9.547, 7.457], [0.335, 1.472, 8.576], [4.855, 10.169, 7.384], [3.696, 0.195, 5.043], [9.964, 4.031, 11.305], [0.95, 10.071, 5.13], [0.568, 9.521, 12.853], [6.982, 8.707, 7.485], [5.445, 3.518, 6.314], [4.204, 7.27, 13.382], [4.905, 1.328, 11.357], [2.313, 3.588, 5.947], [0.058, 5.784, 7.722], [3.621, 7.134, 9.501], [1.76, 5.305, 11.932], [0.138, 5.9, 6.108], [1.889, 1.726, 8.179], [4.714, 8.089, 12.108], [4.656, 7.613, 8.289], [2.122, 7.103, 8.855], [-0.124, 9.453, 14.359], [7.905, 3.8, 9.568], [2.177, 0.62, 5.503], [10.296, 10.442, 8.785], [7.992, 5.594, 11.526], [1.052, 9.547, 15.461], [7.675, 2.952, 12.066], [8.821, 9.131, 5.426], [3.919, 3.954, 5.856], [5.776, 3.847, 7.904], [0.394, 7.495, 5.758], [2.238, 0.575, 7.112], [6.264, 9.827, 5.243], [5.93, 0.412, 12.224], [7.304, 8.705, 5.871], [3.36, 1.676, 10.944], [0.918, 6.007, 9.062], [2.683, 4.138, 14.61], [8.702, 10.434, 9.24], [6.38, 5.937, 9.647], [3.754, 8.143, 10.78], [2.683, 4.655, 10.734], [7.601, 5.665, 5.954], [6.919, 4.729, 8.708], [7.637, 9.634, 10.146], [5.08, 9.593, 12.58], [7.612, 5.646, 7.576], [3.841, 5.66, 10.193], [9.173, 5.46, 5.507], [10.203, 1.306, 12.107], [2.057, 3.175, 7.495], [10.387, 9.056, 5.914], [0.55, 9.986, 10.181], [5.102, 0.3, 5.9], [7.181, 6.77, 10.78], [5.566, 8.991, 8.25], [1.619, 4.599, 9.508], [0.768, 0.147, 11.694], [8.349, 4.038, 11.121], [7.103, 7.134, 5.417], [6.119, 7.401, 11.765], [1.957, 2.213, 5.081], [0.115, 5.482, 11.697], [1.336, 4.87, 5.597], [6.067, 9.571, 9.653], [8.082, 8.065, 10.328], [3.246, 3.265, 11.262], [0.001, 6.418, 10.343], [2.98, 1.551, 9.364], [7.37, 10.509, 11.507], [2.99, 9.688, 15.888], [7.891, 10.393, 19.688], [3.389, 7.454, 15.836], [0.891, 7.438, 22.127], [-0.065, 5.241, 18.417], [0.775, 2.539, 16.35], [7.891, 6.072, 23.603], [9.641, 4.773, 23.232], [4.394, 2.189, 22.13], [4.394, 6.069, 23.599], [6.153, 4.066, 19.852], [4.127, 7.771, 19.954], [9.496, 4.08, 19.739], [5.389, 7.16, 15.11], [6.139, 10.021, 23.229], [6.144, 4.776, 23.23], [7.904, 2.712, 20.112], [7.93, 1.341, 18.428], [6.14, 8.549, 21.837], [1.104, 10.395, 19.466], [0.89, 2.187, 22.132], [8.324, 5.6, 16.496], [0.89, 8.878, 23.652], [7.889, 0.82, 23.607], [7.824, 6.947, 18.222], [9.556, 9.356, 19.57], [9.639, 10.023, 23.23], [2.642, 3.298, 21.846], [9.642, 3.299, 21.844], [7.888, 8.878, 23.649], [4.395, 3.629, 23.657], [6.688, 5.708, 14.31], [9.705, 0.477, 18.014], [2.685, 2.953, 18.079], [6.123, 7.563, 17.392], [4.388, 0.82, 23.602], [9.641, 8.548, 21.84], [2.641, 8.55, 21.84], [9.246, 8.278, 17.842], [7.891, 7.437, 22.125], [0.918, 1.512, 18.244], [4.976, 5.529, 16.338], [4.39, 7.437, 22.126], [2.642, 4.773, 23.232], [0.842, 7.834, 19.89], [0.892, 6.068, 23.6], [2.89, 8.726, 17.889], [4.377, 1.836, 18.222], [0.633, 2.714, 19.9], [4.454, 2.81, 20.045], [2.71, 2.408, 15.584], [6.982, 0.586, 16.832], [7.892, 3.63, 23.657], [8.114, 7.731, 20.016], [9.638, 6.02, 21.645], [7.757, 5.166, 19.264], [7.891, 2.186, 22.132], [4.283, 10.684, 19.255], [0.891, 3.627, 23.66], [2.634, 0.771, 21.646], [4.611, 2.49, 16.203], [2.641, 6.022, 21.646], [9.637, 0.771, 21.647], [2.881, 9.44, 19.792], [4.391, 8.877, 23.653], [6.138, 0.771, 21.646], [9.912, 4.018, 16.385], [6.255, 2.866, 18.172], [0.888, 0.818, 23.604], [6.143, 6.021, 21.642], [6.144, 3.3, 21.843], [2.64, 10.024, 23.23], [9.097, 10.533, 14.444], [0.31, 5.614, 15.643], [4.221, 7.024, 18.031], [8.995, 3.206, 14.748], [4.763, 5.281, 19.145], [2.667, 4.512, 19.559], [6.229, 3.964, 15.905], [5.028, 9.384, 15.423], [2.546, 5.876, 17.915], [2.683, 0.767, 17.17], [10.05, 5.977, 13.086], [9.764, 8.014, 14.623], [8.62, 6.43, 14.589], [6.877, 10.054, 15.219], [9.214, 3.006, 18.002], [7.25, 8.094, 14.88], [8.73, 1.816, 13.338], [6.596, 0.971, 13.64], [2.026, 6.085, 14.408], [0.843, 7.183, 17.746], [2.28, 0.764, 11.717], [2.978, 0.769, 14.595]]}, "run_times": ["melt and quench of 2 cells with the learned potential PET-MAD, 64 runs (166 atoms): 2,964 to 5,564 s each on 4 vCPUs (AMD EPYC).", "r²SCAN relaxation, 128 runs (166 atoms): 110 to 725 s each on 16 vCPUs (AMD EPYC, Intel Xeon).", "HSE06 single point, 4 runs (166 atoms): 494 to 808 s each on 16 vCPUs (AMD EPYC, Intel Xeon)."]}